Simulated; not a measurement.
{"molecule": "GaMe2(NH2)", "what": "The cross section and rate for the ionisation of amidodimethylgallium by electrons, with its polarisability, in the gas", "formula": "C2H8GaN", "ligands": {"Me": "methyl", "NH2": "amido"}, "about": "Each species is calculated as one molecule in vacuum, in its lowest form found. Molecules are chosen to fill series, and some have never been made.", "series": ["The ions of MMe2(NH2), in the gas", "The ions of Ga(NH2)X2, in the gas", "The ions of GaMe2X, in the gas", "The ions of GaMeₙ(NH2), in the gas", "The ions of GaMe₃₋ₙ(NH2)ₙ, in the gas"], "method": {"structure": "The lowest form found of the neutral, a singlet, from starts that the learned potential OrbMol-v2 proposed. It was relaxed in ωB97X-D3(BJ), in PySCF.", "cross_section": "The binary-encounter-Bethe (BEB) model of Kim and Rudd (Phys. Rev. A 50, 3954), a formula with no fitted constant, on the binding and kinetic energies of Hartree–Fock orbitals from PySCF 2.15.1. Those are in def2-TZVP. The level with the largest share (100%) of the orbital that ωB97X-D3(BJ)'s ion lacks is moved to ωB97M-V's vertical ionisation energy, as is any that lies above that, and the others keep Hartree–Fock's energies, which are often too deep. The rates depend strongly on those levels, so they're rougher than the peak. It's the total over all the ions that a collision gives, but leaves out excitation followed by autoionisation. Orbitals of like energies are listed together. Atoms beyond Ne have that basis uncontracted, and SBKJC core potentials, after Huo and Kim (Chem. Phys. Lett. 319, 576). Ionisation from those cores is left out.", "on_G₀W₀'s_levels": "The same sum, on ωB97X-D3(BJ)'s orbitals in that basis, with their binding energies from PySCF's G₀W₀ (density-fitted, by analytic continuation), and with no level moved. Each estimates a band of the photoelectron spectrum, without spin–orbit coupling, though beyond about 20 eV a real band often breaks up into satellites. Levels that DFT puts deeper than 40 eV only keep DFT's energies, and are marked so. A level's make-up is Löwdin's, in the free atoms' orbitals.", "dipole_and_polarisability": "ωB97M-V without its VV10 term, in PySCF, with all electrons in x2c-TZVPPall and diffuse functions. The polarisability is the electronic part alone, from the dipole in small static fields."}, "checks_against_measurements": ["On 13 measured peak cross sections of main-group molecules (etchants, CO2 and halides of Si, Ga, Ge and Sn), BEB on Hartree–Fock's levels is off by a mean of 1.54 Å² (20.6%), and it misses the limits that were set beforehand (20% in values, 50% in their differences, and 85% of those with the right sign). Its mean signed error is -9.8%, and its largest is 3.71 Å². Its differences between related molecules are 38% off, and 10 of the 11 that are clearly not zero have the right sign. On those 13, BEB on G₀W₀'s levels is off by 22.7%, and misses the limits too. On 7 more (alcohols, oxides of nitrogen and C2H2), which are too few to judge, the two are off by 12.5% and 20.6%, or 16.1% and 19.5% with a rough value for SiMe4.", "The rates, and the cross sections away from the peak, aren't checked.", "On 240 measured photoelectron bands up to 20 eV, of 50 small closed-shell molecules with no metal (matched in order), G₀W₀ is off by a mean of 0.24 eV (1.6%) and at most 1.0 eV, which passes the limit of 3% that was set beforehand. On 58 measured first bands of closed shells, many with heavy atoms, G₀W₀ is off by a mean of 0.15 eV (1.3%) and at most 0.5 eV, which passes the limit of 3% that was set beforehand. Radicals' aren't checked.", "On 16 measured polarisabilities (of hydrides, halides, three metallocenes and OsO4), ωB97M-V is off by a mean of 0.31 Å³ (3.6%), which passes the limit of 6% that was set beforehand, as do its trends. It had no case like this one, so this counts as unchecked."], "vertical_ionisation_energy_eV": {"ωB97M-V": 9.32, "PBE0-D3(BJ)": 9.18, "r²SCAN-D4": 9.02, "B2GP-PLYP-D3(BJ)": 9.27, "CCSD(T)": 9.36}, "Hartree–Fock_orbitals_[binding_eV,kinetic_eV,electrons]": [[10.3, 40.1, 2, "moved to the ionisation energy"], [10.5, 34.6, 2], [12.0, 40.3, 2], [14.6, 26.0, 6], [14.8, 25.4, 2], [15.9, 34.5, 2], [17.0, 35.9, 2], [24.8, 37.9, 4], [29.2, 112.3, 2], [31.1, 347.3, 8], [31.5, 286.8, 2], [122.2, 166.7, 6], [178.2, 88.6, 2], [304.6, 435.9, 4], [422.1, 601.9, 2]], "BEB_cross_section_Å²": {"10 eV": 0.0915, "12 eV": 0.55, "15 eV": 1.57, "20 eV": 4.19, "30 eV": 7.8, "50 eV": 10.9, "70 eV": 11.5, "100 eV": 11.3, "200 eV": 9.14, "500 eV": 5.56, "1000 eV": 3.46}, "its_peak": {"eV": 76, "Å²": 11.6}, "BEB_rate_coefficient_for_Maxwellian_electrons_m³_per_s": {"kT = 2 eV": {"value": 3e-16, "with_the_methods'_highest_and_lowest_ionisation_energies": [2.9e-16, 3.3e-16]}, "kT = 3 eV": {"value": 2.3e-15, "with_the_methods'_highest_and_lowest_ionisation_energies": [2.3e-15, 2.5e-15]}, "kT = 5 eV": {"value": 1.5e-14, "with_the_methods'_highest_and_lowest_ionisation_energies": [1.5e-14, 1.6e-14]}, "kT = 10 eV": {"value": 7.9e-14, "with_the_methods'_highest_and_lowest_ionisation_energies": [7.9e-14, 8.1e-14]}}, "on_G₀W₀'s_levels": {"G₀W₀_levels_[binding_eV,kinetic_eV,electrons,make-up]": [[9.5, 41.7, 2, "90% N 2p"], [10.0, 37.2, 2, "73% C 2p"], [11.3, 46.0, 2, "41% C 2p, 29% N 2p"], [13.8, 26.9, 6, "58% C 2p, 38% H 1s"], [14.0, 26.0, 2, "59% C 2p, 35% H 1s"], [14.9, 35.0, 2, "42% N 2p, 24% Ga 4s"], [16.0, 37.6, 2, "63% N 2p, 32% H 1s"], [21.9, 51.7, 4, "48% C 2s, 37% H 1s"], [24.8, 282.5, 2, "75% Ga 3d"], [25.4, 342.7, 8, "97% Ga 3d"], [26.3, 112.5, 2, "49% N 2s, 23% Ga 3d"], [104.4, 165.6, 6, "100% Ga 3p", "DFT's"], [155.2, 87.9, 2, "99% Ga 3s", "DFT's"], [278.8, 435.5, 4, "99% C 1s", "DFT's"], [391.0, 601.4, 2, "100% N 1s", "DFT's"]], "BEB_cross_section_Å²": {"10 eV": 0.0708, "12 eV": 0.639, "15 eV": 1.88, "20 eV": 4.73, "30 eV": 8.64, "50 eV": 11.8, "70 eV": 12.5, "100 eV": 12.2, "200 eV": 9.92, "500 eV": 6.07, "1000 eV": 3.79}, "its_peak": {"eV": 74, "Å²": 12.5}, "BEB_rate_coefficient_for_Maxwellian_electrons_m³_per_s": {"kT = 2 eV": 3.4e-16, "kT = 3 eV": 2.7e-15, "kT = 5 eV": 1.7e-14, "kT = 10 eV": 8.8e-14}, "agreement": "Its first level, at 9.46 eV, is 2% above ωB97M-V's vertical ionisation energy. Its peak is 8% above that on Hartree–Fock's levels, and its rate at kT = 3 eV is 14% above theirs."}, "in_ωB97M-V": {"dipole_moment_D": 0.12, "mean_polarisability_Å³": 9.61}, "atoms_in_ωB97X-D3(BJ)_Å": "Ga 0.000 0.000 0.000; C -0.072 -1.954 0.211; H -0.364 -2.220 1.230; H -0.818 -2.388 -0.460; H 0.892 -2.421 0.000; C -1.519 1.229 0.216; H -1.226 2.269 0.058; H -2.315 0.987 -0.493; H -1.946 1.142 1.220; N 1.614 0.735 -0.434; H 2.458 0.205 -0.571; H 1.770 1.720 -0.567", "run_times": ["ωB97X-D3(BJ) relaxations of a neutral species, with its vibrations, and its single points in four functionals and with spin–orbit coupling, and its ions at that structure, its Hartree–Fock orbitals and its dipole in small fields, in PySCF (12 atoms): 599 s on 4 vCPUs (AMD EPYC).", "ωB97X-D3(BJ) single points of a neutral and its cation, with the neutral's Hartree–Fock orbitals and G0W0 levels, in PySCF (12 atoms): 69 s on 4 vCPUs (AMD EPYC)."]}